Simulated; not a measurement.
{"material": "amorphous Hf₀.₈La₀.₂O₁.₉ on Si", "family": "amorphous insulators on silicon, germanium and other cubic channels", "design": {"channel": "Si", "host": "Hf", "guest": "La", "share": 0.2, "nitrogen": 0}, "what": "one cell of amorphous Hf₀.₈La₀.₂O₁.₉", "formula": "Hf24La6O57", "method": "Quenched from the melt with the learned potential PET-MAD, which also gave the vibrations, and relaxed with its cell in r²SCAN (our DFT code). The gap with vibrations is from one snapshot, so its difference from the gap at rest is noisy. A gap is at Γ. It passes over one filled level for every 20 anions, and up to as many empty ones that are spread over fewer than ten atoms. The optical permittivity is from r²SCAN in VASP.", "check_against_measurements": {"summary": "This method failed its check, against internal photoemission from one group on 12 channels and photoemission from seven groups on silicon. Between channels, a change in the insulator's conduction edge over the channel's valence edge was 0.68 eV off (root mean square), where 0.5 was allowed and predicting no change gives 0.70. A change of insulator was 0.69 eV off for electrons, against 0.64, and 0.87 for holes, against 0.92. Without silica, both were about twice as far off as predicting no change. Against internal photoemission, the conduction edges of insulators other than silica lay 0.5 eV too low on silicon, on average, and 0.5 eV too high on germanium. Barriers for holes were 0.7 eV too high on average, and Al₂O₃'s and HfO₂'s on silicon 0.9 to 2.3 eV too high. Nine of the alloy channels weren't compared, SiGe among them. The channel's gap, which the barrier for electrons subtracts, is unchecked, as are the density, the permittivity and the bonds.", "properties": {}}, "caveats": ["By our own rule, a cell is partly crystallised if its cations' strongest Bragg peak is over half a perfect crystal's. Glassy ones have 0.15 to 0.4 of it, and some lie between.", "The hybrid's gaps of these glasses can miss those of real films by about 2 eV either way. Silica's is 9.9 eV against a measured 8.9 (Afanas'ev and Stesmans, 2000)."], "quench_ps": 14.4, "partly_crystallised": false, "density_g_cm3": 8.149, "optical_permittivity_zz": 4.016, "gap_ev": {"r2scan": 4.515, "hse06": 5.625, "dielectric_dependent_pbe0": 6.366, "dielectric_dependent_pbe0_with_vibrations": 6.185}, "cations": {"Hf": {"anions_around": 6.25, "median_bond_angstrom": 2.101}, "La": {"anions_around": 6.5, "median_bond_angstrom": 2.481}}, "largest_force_left_ev_angstrom": 0.022, "structure_from_learned_potential": {"lattice_angstrom": [[10.729, 0.0, 0.0], [0.0, 10.729, 0.0], [0.0, 0.0, 10.729]], "sites_fractional": [["O", 0.218, 0.702, 0.6933], ["O", 0.6434, 0.8319, 0.8943], ["O", 0.3758, 0.0002, 0.9557], ["Hf", 0.6178, 0.5804, 0.648], ["O", 0.1263, 0.2341, 0.0484], ["Hf", 0.3925, 0.7676, 0.6594], ["O", 0.468, 0.6221, 0.3142], ["O", 0.9374, 0.1344, 0.7355], ["O", 0.3197, 0.4655, 0.7886], ["Hf", 0.023, 0.2048, 0.8947], ["O", 0.1062, 0.3362, 0.5931], ["O", 0.9957, 0.797, 0.7994], ["O", 0.6128, 0.1176, 0.3923], ["Hf", 0.4467, 0.5268, 0.9188], ["O", 0.6981, 0.5491, 0.476], ["Hf", 0.2801, 0.0527, 0.7928], ["O", 0.8235, 0.0177, 0.2309], ["O", 0.3067, 0.8339, 0.4982], ["Hf", 0.0974, 0.4628, 0.4337], ["Hf", 0.7898, 0.413, 0.3448], ["O", 0.9647, 0.3159, 0.3971], ["O", 0.2002, 0.154, 0.2685], ["O", 0.1325, 0.6996, 0.0054], ["O", 0.5892, 0.7779, 0.6565], ["O", 0.6215, 0.8582, 0.1366], ["La", 0.0809, 0.5711, 0.8227], ["O", 0.0312, 0.5864, 0.5767], ["Hf", 0.6201, 0.9535, 0.7405], ["O", 0.2849, 0.4381, 0.4972], ["O", 0.5239, 0.4023, 0.608], ["O", 0.4119, 0.0421, 0.2801], ["Hf", 0.5096, 0.1899, 0.9498], ["O", 0.6415, 0.0685, 0.8937], ["Hf", 0.4546, 0.4738, 0.4269], ["O", 0.6197, 0.5544, 0.832], ["O", 0.4097, 0.7144, 0.8554], ["O", 0.4144, 0.1997, 0.7898], ["O", 0.3934, 0.3506, 0.282], ["La", 0.7649, 0.9719, 0.4304], ["O", 0.8802, 0.6075, 0.9311], ["O", 0.9705, 0.8265, 0.5254], ["La", 0.9827, 0.1669, 0.2168], ["Hf", 0.5964, 0.2362, 0.5419], ["La", 0.7748, 0.4359, 0.003], ["O", 0.6632, 0.0862, 0.6223], ["O", 0.9552, 0.0709, 0.5047], ["O", 0.7432, 0.7657, 0.3725], ["Hf", 0.3011, 0.3304, 0.6645], ["Hf", 0.0485, 0.8611, 0.9881], ["O", 0.8023, 0.6421, 0.6762], ["Hf", 0.9866, 0.9588, 0.6851], ["Hf", 0.289, 0.0248, 0.1367], ["Hf", 0.2525, 0.3298, 0.154], ["O", 0.4246, 0.9527, 0.7091], ["O", 0.6013, 0.3474, 0.3707], ["Hf", 0.4822, 0.8187, 0.9998], ["O", 0.9613, 0.3746, 0.8703], ["Hf", 0.7474, 0.004, 0.0618], ["Hf", 0.1422, 0.7437, 0.5309], ["O", 0.8904, 0.1246, 0.0069], ["La", 0.2607, 0.6489, 0.1843], ["Hf", 0.8068, 0.7476, 0.8392], ["Hf", 0.516, 0.1999, 0.2554], ["Hf", 0.8573, 0.6632, 0.4963], ["O", 0.3087, 0.4746, 0.0473], ["O", 0.6228, 0.1514, 0.1133], ["O", 0.8639, 0.8622, 0.9996], ["Hf", 0.9437, 0.2408, 0.5758], ["O", 0.1719, 0.9837, 0.6432], ["La", 0.2795, 0.0511, 0.4533], ["O", 0.7748, 0.3107, 0.5433], ["O", 0.5521, 0.3674, 0.966], ["O", 0.3484, 0.8436, 0.1353], ["O", 0.187, 0.2164, 0.7783], ["Hf", 0.6228, 0.6911, 0.2379], ["O", 0.1142, 0.9533, 0.1366], ["O", 0.3963, 0.2036, 0.5427], ["O", 0.1667, 0.6438, 0.3804], ["O", 0.5056, 0.6456, 0.0685], ["O", 0.3836, 0.1957, 0.0922], ["O", 0.9227, 0.5468, 0.369], ["O", 0.1436, 0.4388, 0.2512], ["O", 0.4499, 0.6165, 0.5657], ["O", 0.829, 0.3257, 0.1874], ["O", 0.8025, 0.9044, 0.7091], ["O", 0.7204, 0.5428, 0.2026], ["O", 0.1091, 0.004, 0.8766]]}, "structure_after_r2scan": {"lattice_angstrom": [[10.633, -0.128, -0.059], [-0.128, 10.76, 0.028], [-0.059, 0.028, 10.74]], "sites_fractional": [["O", 0.22, 0.7045, 0.6948], ["O", 0.6399, 0.8559, 0.9082], ["O", 0.3817, 0.0099, 0.9518], ["Hf", 0.6207, 0.5761, 0.6512], ["O", 0.1411, 0.2118, 0.0502], ["Hf", 0.3986, 0.7639, 0.6628], ["O", 0.467, 0.6206, 0.3157], ["O", 0.9447, 0.1332, 0.7342], ["O", 0.3271, 0.4666, 0.7887], ["Hf", 0.0282, 0.2003, 0.8964], ["O", 0.1055, 0.3415, 0.5979], ["O", 0.99, 0.7955, 0.7995], ["O", 0.5959, 0.1106, 0.3956], ["Hf", 0.4482, 0.5305, 0.9233], ["O", 0.6933, 0.5471, 0.4752], ["Hf", 0.2822, 0.0512, 0.7863], ["O", 0.8166, 0.0154, 0.227], ["O", 0.3152, 0.83, 0.4999], ["Hf", 0.0998, 0.4659, 0.4352], ["Hf", 0.7917, 0.4103, 0.3445], ["O", 0.9671, 0.3165, 0.3971], ["O", 0.2005, 0.1513, 0.2738], ["O", 0.1246, 0.6967, 0.0069], ["O", 0.5972, 0.7749, 0.6751], ["O", 0.6147, 0.8569, 0.1446], ["La", 0.0728, 0.5749, 0.8209], ["O", 0.0327, 0.5889, 0.5764], ["Hf", 0.6223, 0.9629, 0.7442], ["O", 0.2884, 0.4404, 0.4955], ["O", 0.528, 0.4007, 0.6118], ["O", 0.4085, 0.0397, 0.2635], ["Hf", 0.5107, 0.1928, 0.9463], ["O", 0.6512, 0.088, 0.885], ["Hf", 0.4607, 0.473, 0.4273], ["O", 0.6286, 0.5747, 0.8405], ["O", 0.4096, 0.7166, 0.8599], ["O", 0.4193, 0.2011, 0.7831], ["O", 0.3957, 0.35, 0.2818], ["La", 0.7578, 0.9691, 0.4249], ["O", 0.876, 0.608, 0.9283], ["O", 0.9681, 0.8264, 0.5258], ["La", 0.9817, 0.1591, 0.2193], ["Hf", 0.5951, 0.2338, 0.5416], ["La", 0.7797, 0.4342, 0.0071], ["O", 0.6697, 0.0868, 0.6179], ["O", 0.9472, 0.0706, 0.5003], ["O", 0.7428, 0.7625, 0.3724], ["Hf", 0.303, 0.3324, 0.665], ["Hf", 0.0426, 0.8566, 0.9866], ["O", 0.8057, 0.6398, 0.6746], ["Hf", 0.9848, 0.9556, 0.6841], ["Hf", 0.2756, 0.035, 0.1271], ["Hf", 0.2541, 0.3326, 0.1553], ["O", 0.4279, 0.9522, 0.7043], ["O", 0.6034, 0.3415, 0.3716], ["Hf", 0.4743, 0.8237, 0.0063], ["O", 0.9708, 0.3713, 0.8875], ["Hf", 0.7438, 0.9993, 0.0532], ["Hf", 0.1434, 0.7483, 0.5333], ["O", 0.894, 0.1166, 0.0049], ["La", 0.2556, 0.6496, 0.1841], ["Hf", 0.789, 0.7432, 0.8388], ["Hf", 0.5163, 0.1988, 0.2498], ["Hf", 0.857, 0.6618, 0.4947], ["O", 0.3071, 0.4763, 0.0472], ["O", 0.6215, 0.1464, 0.1093], ["O", 0.8577, 0.8534, 0.0006], ["Hf", 0.944, 0.2385, 0.5732], ["O", 0.1713, 0.9791, 0.6357], ["La", 0.295, 0.044, 0.4479], ["O", 0.7769, 0.3128, 0.5439], ["O", 0.555, 0.3728, 0.9608], ["O", 0.3305, 0.8494, 0.1245], ["O", 0.1905, 0.2138, 0.7781], ["Hf", 0.6223, 0.6873, 0.2367], ["O", 0.1009, 0.9547, 0.1361], ["O", 0.3943, 0.2067, 0.5421], ["O", 0.1651, 0.6487, 0.3818], ["O", 0.4988, 0.6495, 0.0738], ["O", 0.3858, 0.205, 0.0901], ["O", 0.9231, 0.547, 0.3689], ["O", 0.1452, 0.4393, 0.2519], ["O", 0.456, 0.6168, 0.5673], ["O", 0.8275, 0.3207, 0.1901], ["O", 0.8006, 0.9047, 0.7159], ["O", 0.7194, 0.5394, 0.2021], ["O", 0.1151, 0.9985, 0.8754]]}, "run_times": ["r²SCAN and HSE06 on the channel's crystal in our DFT code (8 atoms): 26 s on 16 vCPUs (Intel Xeon).", "melt, quench and vibrations of the glass with PET-MAD, 6 runs (87 atoms): 775 to 842 s each on 4 vCPUs (Intel Xeon).", "r²SCAN relaxation of the glass in our DFT code, 6 runs (87 atoms): 113 to 552 s each on 16 vCPUs (AMD EPYC, Intel Xeon).", "levels of the glass in our DFT code, once with HSE06 and twice with dielectric-dependent PBE0, 6 runs (87 atoms): 281 to 565 s each on 16 vCPUs (AMD EPYC).", "melt and quench of the insulator on the channel with PET-MAD, 10 runs (220 atoms): 549 to 1,159 s each on 16 vCPUs (AMD EPYC).", "r²SCAN relaxation of the stack in our DFT code, 10 runs (220 atoms): 213 to 543 s each on 16 vCPUs (AMD EPYC, Intel Xeon)."]}